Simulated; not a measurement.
{"formula": "Cs3NaCr2O8", "space_group": "P-3m1", "property": "phonon spectrum", "method": {"name": "harmonic phonons by finite displacements in r²SCAN", "program": "The DFT code for the forces and phonopy 4.13 for the interpolation, with our own scripts for the force constants and sums", "known_error": "In our tests of r²SCAN on insulators without moments, the highest optical frequency at Γ, without any longitudinal shift, was typically 1.3% from the measured one (91 crystals) and the entropy at 298 K 1.2% (62), with nine in ten within about 6 and 4%, but one soft polar mode was 30% too low."}, "notes": ["The force constants are from frozen waves at 4 distinct wavevectors, on a superlattice that is at least 12 Å across.", "The LO–TO splitting is from Born charges and ε∞ found by perturbation theory with r²SCAN.", "The optical frequencies at Γ are without the shift of the longitudinal modes.", "The sums over the modes are given whether or not the crystal survives to each temperature, and leave out anharmonicity and thermal expansion.", "An instability between the calculated wavevectors could be missed, as could a weak one to a uniform strain.", "The Debye temperature is that of a Debye spectrum with the same mean frequency, and can lie far from the usual one, which rests on the sound waves.", "The dispersion's lines are in the reciprocal axes of the conventional cell, and run from Γ up to the wave that doubles the primitive cell. A point with * is interpolated, which is least sure for the lowest branches, and can make a real mode imaginary. At ζ = 0 the longitudinal modes have their shift for that direction.", "The remaining notes are on the crystal's structure and ground state.", "In a chromate or an alkali metal's vanadate, the gap in r²SCAN can be too wide, as four were by 15 to 23% in our tests."], "values": {"has_imaginary_modes": false, "highest_frequency_cm-1": 996, "optical_frequencies_at_gamma_cm-1": [37, 37, 48, 48, 56, 67, 74, 74, 86, 86, 101, 119, 119, 120, 121, 121, 144, 144, 152, 163, 168, 354, 354, 358, 358, 395, 395, 396, 396, 404, 407, 886, 886, 889, 896, 897, 897, 950, 971], "highest_longitudinal_frequency_at_gamma_cm-1": 996, "frequencies_at_zone_boundary_cm-1": {"A": [27, 27, 28, 28, 40, 40, 62, 71, 71, 72, 76, 91, 95, 95, 120, 120, 121, 121, 128, 145, 145, 163, 168, 178, 356, 356, 356, 356, 392, 392, 399, 399, 400, 410, 885, 885, 895, 895, 898, 898, 974, 995], "M": [29, 32, 38, 40, 42, 51, 57, 72, 73, 81, 86, 92, 93, 110, 111, 114, 119, 121, 139, 141, 143, 164, 180, 181, 353, 358, 359, 365, 389, 395, 396, 397, 407, 410, 885, 889, 891, 895, 907, 947, 950, 956], "L": [30, 37, 49, 53, 58, 70, 70, 72, 79, 80, 81, 88, 89, 103, 103, 114, 118, 123, 132, 143, 146, 159, 180, 180, 355, 356, 360, 366, 391, 393, 395, 397, 400, 406, 884, 890, 890, 896, 912, 930, 963, 965]}, "dispersion_cm-1": {"(ζ, 0, 0)": {"ζ = 0": [0, 0, 0, 37, 44, 48, 48, 56, 67, 74, 76, 86, 86, 101, 119, 121, 121, 121, 124, 144, 152, 163, 168, 192, 354, 355, 358, 358, 395, 396, 396, 398, 404, 407, 886, 886, 889, 896, 897, 945, 950, 971], "ζ = 1/4*": [20, 22, 37, 38, 49, 53, 55, 61, 71, 71, 79, 91, 91, 104, 116, 116, 121, 122, 123, 143, 148, 173, 175, 182, 353, 357, 359, 361, 392, 396, 397, 398, 405, 407, 885, 886, 894, 896, 899, 946, 949, 964], "ζ = 1/2": [29, 32, 38, 40, 42, 51, 57, 72, 73, 81, 86, 92, 93, 110, 111, 114, 119, 121, 139, 141, 143, 164, 180, 181, 353, 358, 359, 365, 389, 395, 396, 397, 407, 410, 885, 889, 891, 895, 907, 947, 950, 956]}, "(ζ, ζ, 0)": {"ζ = 0": [0, 0, 0, 37, 44, 48, 48, 56, 67, 74, 76, 86, 86, 101, 119, 121, 121, 121, 124, 144, 152, 163, 168, 192, 354, 355, 358, 358, 395, 396, 396, 398, 404, 407, 886, 886, 889, 896, 897, 945, 950, 971], "ζ = 1/3*": [27, 35, 35, 39, 39, 60, 71, 75, 75, 75, 82, 82, 101, 109, 109, 121, 121, 129, 134, 138, 149, 149, 183, 183, 353, 359, 359, 365, 389, 395, 395, 401, 407, 407, 890, 890, 894, 894, 904, 945, 952, 952], "ζ = 1/2": [29, 32, 38, 40, 42, 51, 57, 72, 73, 81, 86, 92, 93, 110, 111, 114, 119, 121, 139, 141, 143, 164, 180, 181, 353, 358, 359, 365, 389, 395, 396, 397, 407, 410, 885, 889, 891, 895, 907, 947, 950, 956]}, "(0, 0, ζ)": {"ζ = 0": [0, 0, 0, 37, 37, 48, 48, 56, 68, 74, 74, 86, 86, 118, 119, 119, 121, 121, 121, 144, 144, 163, 168, 186, 354, 354, 358, 358, 395, 395, 396, 396, 404, 411, 886, 886, 894, 896, 897, 897, 971, 996], "ζ = 1/4*": [15, 15, 35, 35, 40, 44, 44, 65, 71, 72, 72, 91, 91, 105, 119, 119, 121, 121, 126, 144, 144, 163, 168, 182, 354, 354, 358, 358, 393, 393, 398, 398, 402, 410, 885, 885, 894, 896, 897, 897, 972, 996], "ζ = 1/2": [27, 27, 28, 28, 40, 40, 62, 71, 71, 72, 76, 91, 95, 95, 120, 120, 121, 121, 128, 145, 145, 163, 168, 178, 356, 356, 356, 356, 392, 392, 399, 399, 400, 410, 885, 885, 895, 895, 898, 898, 974, 995]}}, "density_of_states": {"bin_width_cm-1": 50, "percent_of_modes": [10, 21, 18, 8, 0, 0, 0, 19, 4, 0, 0, 0, 0, 0, 0, 0, 0, 10, 4, 5]}, "mean_frequency_cm-1": 320, "mean_frequency_by_element_cm-1": {"Cs": 66, "Na": 142, "Cr": 442, "O": 408}, "debye_temperature_of_the_mean_frequency_K": 615, "widest_gap_cm-1": 473, "branch_groups": [{"branches": 24, "range_cm-1": [0, 192], "kinetic_energy_percent": {"O": 39, "Cs": 37, "Na": 12, "Cr": 11}}, {"branches": 4, "range_cm-1": [353, 366], "kinetic_energy_percent": {"O": 99}}, {"branches": 6, "range_cm-1": [389, 411], "kinetic_energy_percent": {"O": 80, "Cr": 20}}, {"branches": 8, "range_cm-1": [884, 996], "kinetic_energy_percent": {"O": 74, "Cr": 26}}], "zero_point_energy_meV_per_atom": 59.6, "vibrational_free_energy_meV_per_atom": {"50 K": 59, "100 K": 54, "200 K": 35, "298 K": 7, "600 K": -114, "1000 K": -330}, "vibrational_entropy_J_per_K_mol_atoms": {"50 K": 5.6, "100 K": 12.8, "200 K": 23.2, "298 K": 30.5, "600 K": 45.5, "1000 K": 57.6}, "isochoric_heat_capacity_J_per_K_mol_atoms": {"50 K": 8.1, "100 K": 12.7, "200 K": 17.2, "298 K": 19.6, "600 K": 22.9, "1000 K": 24.1}, "isochoric_specific_heat_at_298_K_J_per_g_K": 0.42, "mean_on_site_force_constant_N_per_m": {"Cs": 42, "Na": 29, "Cr": 1005, "O": 250}, "rms_displacement_along_one_axis_at_298_K_Å": {"Cs": 0.156, "Na": 0.154, "Cr": 0.123, "O": 0.178}, "rms_displacement_along_one_axis_at_0_K_Å": {"Cs": 0.049, "Na": 0.075, "Cr": 0.046, "O": 0.077}, "rms_displacement_by_axis_at_298_K_Å": {"Cs": {"c": 0.14, "perpendicular to c": 0.164}, "Na": {"c": 0.164, "perpendicular to c": 0.149}, "Cr": {"c": 0.118, "perpendicular to c": 0.125}, "O": {"c": 0.183, "perpendicular to c": 0.176}}}, "structure": {"cell": {"a": 6.166, "c": 8.122}, "sites": [["Cs", "1a", 0, 0, 0], ["Cs", "2d", "1/3", "2/3", 0.3218], ["Na", "1b", 0, 0, 0.5], ["Cr", "2d", "1/3", "2/3", 0.7551], ["O", "2d", "1/3", "2/3", 0.9549], ["O", "6i", 0.1878, 0.8122, 0.6858]], "relaxed_in": "r²SCAN", "starting_structure": "a calculated one, made by putting other elements into a structure from the Materials Project or the Crystallography Open Database and relaxing it with the learned potential PET-OMat"}, "ground_state": {"method": "r²SCAN", "program": "dft", "energy_above_hull_meV_per_atom": 4, "magnetic_order": "none"}, "notes_on_the_results": {"notes": ["The zone's boundary is listed only where a wave doubles the cell. The softest mode there has 88% of its kinetic energy on Cs, and moves the atoms mostly perpendicular to c. Cs moves furthest."]}, "run_times": {"this_property": ["r²SCAN single point, 15 runs (14 atoms, 72 k-points): 7 to 85 s each on 4 vCPUs, summing to 7.0 min.", "r²SCAN single point, 34 runs (28 atoms, 36 k-points): 11 to 40 s each on 16 vCPUs, summing to 13 min.", "r²SCAN DFPT permittivity and Born charges with their ground state (14 atoms, 36 k-points, further k-points of its own for the field's response): 8 s on 16 vCPUs (AMD EPYC).", "phonopy, phonon spectrum and thermal properties from given force constants (14 atoms): 4 s on 4 vCPUs (AMD EPYC).", "phonopy, phonon density of states from given force constants (14 atoms): 2 s on 4 vCPUs (AMD EPYC).", "phonopy, phonon dispersion from given force constants (14 atoms): 1 s on 4 vCPUs (AMD EPYC).", "Together these used 4.1 vCPU-hours."]}}